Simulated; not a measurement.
{"subject": "Diffusion of one Zr adatom on Mo(211)", "series": ["Adatoms on Mo(211), in which the adatom changes", "Zr adatoms on metals' bcc (211) faces, in which the substrate's metal changes"], "substrate": "The cell has Mo₈₄ and one adatom, in 10.89 × 13.34 Å at 90°, and is 23.2 Å high. It was cut from the bcc crystal (a = 3.143 Å in r²SCAN+rVV10), with close-packed rows along x, and its lowest 36 atoms are held. The clean slab was relaxed in each semilocal method, also from one random shake, which found nothing lower by over 0.02 eV. No other reconstruction was tried, whatever the real face does.", "method": {"r²SCAN+rVV10": "Plane-wave PAW in the DFT code, with a cutoff of 450 eV (the middle of a smooth one), 3 × 3 k-points centred on Γ, Gaussian smearing of 0.15 eV extrapolated to zero, and a dipole correction. Spin is collinear, with a free moment. Each site and saddle is converged to 0.03 eV/Å on DFT's own forces, and each saddle's DFT curvature along its path is negative or nearly zero, unless a doubt says otherwise. Forces had an SCF tolerance of 1e-6 eV an atom, which is looser than the default. Each energy had the default, and the program's search for lower electronic states. In a magnetic slab that search keeps the order of the slab's moments.", "PBEsol": "Converged in the same way at its own lattice constant (-0.4%), with a cutoff of 420 eV. Its points began at r²SCAN+rVV10's, and it had no search of its own for other sites or paths.", "RPBE": "Converged in the same way at its own lattice constant (+1.0%), with a cutoff of 420 eV. Its points began at r²SCAN+rVV10's, and it had no search of its own for other sites or paths.", "search": "The learned potential PET-MAD-S v1.6.0 and then PET-OMat-S v1.0.0, corrected to this case's 49 r²SCAN+rVV10 points, proposed the structures. From 9 unlike places it found 1 site and traced 2 paths between sites, and 2 exchanges with one surface atom, of which DFT followed the lowest if it came within about 0.6 eV of the hops. Every energy here is DFT's, but which sites a saddle joins, and the stability of each point in other directions, rest on that corrected potential.", "left_out": "The energies have no zero-point or thermal part, and no spin–orbit coupling. The cell is neutral, and the surface has no defects but those named."}, "known_errors": ["Against 87 measured barriers on flat faces, mostly of metals, r²SCAN+rVV10's median error is 26% (0.08 eV), more often too high than too low, which misses our mark of 20%. Between cases that share an adatom or a substrate and differ by over 0.1 eV, it has the right order in 169 of 186 pairs, with a mean error of 47% of the mean difference. The measurements have errors too, and those of different laboratories sometimes differ severalfold. On the 67 that all three have, the median errors are 25% in r²SCAN+rVV10, 26% in PBEsol and 19% in RPBE.", "Against 26 measured adsorption energies of metal atoms, nearly all on metals, r²SCAN+rVV10's median error is 26% (0.53 eV; always guessing the measured median gives 15%), and it binds too strongly in 21. That misses our mark of 10%.", "A harder search from other starts, begun on another potential, was made for 24 random cases of this sort. It changed none of 31 barriers by over 0.03 eV, and 2 more had a value in only one of the searches. Rearranged structures are only met by chance, and it met one over 0.1 eV below the usual search's lowest in 1 of those cases. In one its lowest site was 1.6 eV (20%) higher.", "In 15 random cases on flat metals, two more layers with a finer k-mesh and more vacuum changed barriers by a mean of 0.01 eV (2% of their mean size) and at most 0.03 eV, and adsorption energies by a mean of 0.04 eV (1% or less of their mean size) and at most 0.14 eV. In 1 case the larger cell gave no barrier. In one more the two cells' lowest sites were unlike structures, 2.8 eV apart.", "In 11 random cases on flat metals, a wider cell changed barriers by a mean of 0.01 eV (3% of their mean size) and at most 0.07 eV, and adsorption energies by a mean of 0.04 eV (1% of their mean size) and at most 0.11 eV. In one more the two cells' lowest sites were unlike structures, 1.1 eV apart."], "meanings": "An adsorption energy is from the clean slab and the free atom, and is negative where the atom binds. A barrier for hopping is the highest saddle on the lowest route that was found from the adatom's lowest site to a copy of it, less that site's energy. A structure counts as rearranged, and not as a site, if an atom of the slab has left its place, or if the adatom lies over 2 Å below where it would touch the slab from above (by covalent radii). In an exchange the adatom takes a surface atom's place, and that atom becomes the adatom. Its barrier also counts from the lowest site.", "doubts": ["Some of these results are doubtful; see the notes after them."], "energies_eV": {"barrier for hopping, in the easiest direction": {"r²SCAN+rVV10": 0.407, "PBEsol": 0.413, "RPBE": 0.396}, "barrier for hopping, in any other direction": {"r²SCAN+rVV10": 2.481, "PBEsol": 2.482, "RPBE": 2.297}, "barrier for exchange with a surface atom": {"r²SCAN+rVV10": 1.571, "PBEsol": 1.48, "RPBE": 1.37}, "adsorption energy": {"r²SCAN+rVV10": -6.46, "PBEsol": -7.292, "RPBE": -6.057}}, "agreement_between_methods": ["The barrier for hopping spans 0.017 eV among these 3 methods, or 4% of their mean size.", "The adsorption energy spans 1.235 eV among these 3 methods, or 19% of their mean size.", "Of the easiest hop and exchange, the easiest hop is lower in r²SCAN+rVV10, PBEsol and RPBE.", "They agree on the sign of each energy that more than one of them gives."], "rates_per_second": {"about": "At 25, 100, 250 and 400 °C, for crossing one copy of that saddle from the site that its barrier counts from, by transition-state theory with no tunnelling or recrossing. Every method takes r²SCAN+rVV10's prefactors, which treat the adatom alone, on a held slab, as a quantum harmonic oscillator. The prefactors haven't been checked against measurements, and an error of 0.1 eV in a barrier changes a rate 49-fold at 25 °C and 5.6-fold at 400 °C.", "hopping, in the easiest direction": {"prefactor": "2.5e12, 2.4e12, 2.4e12, 2.4e12 (from vibrations of 2.4, 3.5 and 5.4 THz at the site, and 3.4 and 5.4 THz across the saddle)", "r²SCAN+rVV10": "3.2e5, 7.8e6, 2.9e8, 2.2e9", "PBEsol": "2.6e5, 6.5e6, 2.6e8, 2.0e9", "RPBE": "5.0e5, 1.1e7, 3.7e8, 2.6e9", "fastest_over_slowest": "1.9, 1.7, 1.5, 1.3"}, "hopping, in any other direction": {"prefactor": "5.4e12, 5.3e12, 5.3e12, 5.3e12 (from vibrations of 2.4, 3.5 and 5.4 THz at the site, and 1.8 and 4.7 THz across the saddle)", "r²SCAN+rVV10": "6.2e-30, 1.6e-21, 6.6e-12, 1.4e-6", "PBEsol": "6.0e-30, 1.6e-21, 6.5e-12, 1.4e-6", "RPBE": "8.0e-27, 5.0e-19, 3.9e-10, 3.3e-5", "fastest_over_slowest": "1.3e3, 3.2e2, 61, 24"}, "exchange with a surface atom": {"prefactor": "2.5e12, 2.4e12, 2.4e12, 2.4e12 (assumed to be that for hopping in the easiest direction, so these rates may be tenfold off or more)", "r²SCAN+rVV10": "6.8e-15, 1.5e-9, 1.8e-3, 4.2e0", "PBEsol": "2.4e-13, 2.5e-8, 1.3e-2, 2.0e1", "RPBE": "1.7e-11, 7.7e-7, 1.5e-1, 1.3e2", "fastest_over_slowest": "2.5e3, 5.2e2, 86, 32"}}, "routes_in_r²SCAN+rVV10": {"barrier for hopping, in the easiest direction": "The route runs along the close-packed rows. On the corrected potential the route has 1 move, of 2.7 Å, and advances by (-2.7, 0.0) Å.", "barrier for hopping, in any other direction": "The route runs across the close-packed rows. On the corrected potential the route has 1 move, of 4.5 Å, and advances by (0.0, -4.5) Å.", "barrier for exchange with a surface atom": "On the corrected potential the Mo atom that is pushed out ends 5.2 Å from where the adatom was, across the close-packed rows."}, "sites_and_saddles_in_r²SCAN+rVV10": {"lowest site": {"nearest_neighbours_A": "1 Mo at 2.69, 2 Mo at 2.72, 1 Mo at 3.00, 2 Mo at 3.20", "height_over_the_clean_slab's_outermost_atom_A": 1.36, "most_displaced_atom_of_the_slab": "Mo, by 0.06 Å", "adatom's_Bader_charge_e": 0.83, "adatom's_Hirshfeld_moment_muB": -0.01, "cell's_moment_muB": 0.36, "change_in_the_work_function_eV": -0.28, "atoms_around_the_adatom_A": "Zr 0.00 0.00 0.00; Mo 1.00 0.00 -2.50; Mo -0.82 -2.24 -1.32; Mo -0.82 2.24 -1.32; Mo -1.77 0.00 -2.43; Mo 1.88 -2.21 -1.34; Mo 1.88 2.21 -1.34"}, "saddle of the hop in the easiest direction": {"energy_over_the_lowest_site_eV": 0.407, "nearest_neighbours_A": "1 Mo at 2.57, 2 Mo at 2.73", "height_over_the_clean_slab's_outermost_atom_A": 1.3, "most_displaced_atom_of_the_slab": "Mo, by 0.17 Å", "adatom's_Bader_charge_e": 0.85, "adatom's_Hirshfeld_moment_muB": 0.05, "cell's_moment_muB": 0.68, "change_in_the_work_function_eV": -0.22, "adatom's_rough_share_of_the_motion_along_the_path": 0.97, "atoms_around_the_adatom_A": "Zr 0.00 0.00 0.00; Mo -0.26 0.00 -2.55; Mo 0.65 2.34 -1.25; Mo 0.66 -2.34 -1.25; Mo -2.02 -2.22 -1.27; Mo -2.02 2.22 -1.27; Mo 2.42 0.00 -2.32; Mo -2.98 0.00 -2.35"}, "saddle of the hop in another direction": {"energy_over_the_lowest_site_eV": 2.481, "nearest_neighbours_A": "1 Mo at 2.49, 1 Mo at 2.55", "height_over_the_clean_slab's_outermost_atom_A": 2.0, "most_displaced_atom_of_the_slab": "Mo, by 0.12 Å", "adatom's_Bader_charge_e": 0.63, "adatom's_Hirshfeld_moment_muB": 0.93, "cell's_moment_muB": 2.29, "change_in_the_work_function_eV": -0.42, "adatom's_rough_share_of_the_motion_along_the_path": 0.96, "atoms_around_the_adatom_A": "Zr 0.00 0.00 0.00; Mo -1.43 0.00 -2.04; Mo 1.51 0.00 -2.06; Mo 0.44 -2.23 -3.06; Mo 0.44 2.23 -3.06; Mo -0.45 0.00 -4.41; Mo -2.29 2.26 -3.08; Mo -2.29 -2.26 -3.08"}, "saddle of the exchange": {"energy_over_the_lowest_site_eV": 1.571, "nearest_neighbours_A": "1 Mo at 2.48, 1 Mo at 2.67, 1 Mo at 2.88", "height_over_the_clean_slab's_outermost_atom_A": 0.96, "most_displaced_atom_of_the_slab": "Mo, by 1.55 Å, with its neighbours 1 Mo at 2.40, 1 Zr at 2.48, 1 Mo at 2.67 Å", "adatom's_Bader_charge_e": 0.86, "adatom's_Hirshfeld_moment_muB": 0.01, "cell's_moment_muB": 0.64, "change_in_the_work_function_eV": -0.24, "adatom's_rough_share_of_the_motion_along_the_path": 0.37, "atoms_around_the_adatom_A": "Zr 0.00 0.00 0.00; Mo 0.01 -2.47 -0.19; Mo -1.13 1.18 -2.12; Mo 1.69 1.07 -2.07; Mo 2.58 -1.14 -0.97; Mo -2.67 -1.16 -1.00; Mo -0.11 3.28 -0.95; Mo 0.67 -1.13 -3.22; Mo -2.00 -1.12 -3.35; Mo -1.11 -3.39 -2.11"}, "end of the exchange": {"nearest_neighbours_A": "1 Mo at 2.81, 1 Mo at 2.84, 1 Mo at 2.85, 2 Mo at 2.88, 1 Mo at 3.04, 1 Mo at 3.16, 1 Mo at 3.22, 1 Mo at 3.30", "height_over_the_clean_slab's_outermost_atom_A": 0.38, "most_displaced_atom_of_the_slab": "Mo, by 3.12 Å, with its neighbours 1 Mo at 2.40, 1 Mo at 2.55, 1 Mo at 2.62, 1 Mo at 2.87, 1 Zr at 3.04 Å", "place": "in the place of the atom that it pushed out", "adatom's_Bader_charge_e": 1.09, "adatom's_Hirshfeld_moment_muB": 0.02, "cell's_moment_muB": 0.08, "change_in_the_work_function_eV": -0.13, "atoms_around_the_adatom_A": "Zr 0.00 0.00 0.00; Mo -2.79 -0.09 -0.33; Mo 2.81 -0.02 -0.39; Mo -0.98 2.23 -1.49; Mo 0.83 -0.04 -2.75; Mo -0.94 -2.27 -1.51; Mo -1.85 -2.30 0.71; Mo 1.76 2.16 -1.48; Mo 1.79 -2.23 -1.48; Mo -1.87 -0.03 -2.72"}}, "clean_surface": {"work_function_eV": {"r²SCAN+rVV10": 4.17, "PBEsol": 4.17, "RPBE": 3.91}, "top_layer's_d_band_centre_from_the_Fermi_level_eV": {"r²SCAN+rVV10": {"Mo": -0.21}}, "largest_Hirshfeld_moment_of_an_atom_muB": {"r²SCAN+rVV10": 0.22, "PBEsol": 0.0, "RPBE": 0.0}}, "free_atom": {"moment_muB": {"r²SCAN+rVV10": 4.0, "PBEsol": 4.0, "RPBE": 2.0}, "note": "Each is that method's lowest state, while the real atom has 2 unpaired electrons (by ASE's table)."}, "notes_on_the_results": {"doubts": ["For the saddle of the exchange and end of the exchange, the program warned in r²SCAN+rVV10 that it couldn't confirm the electronic state as the lowest.", "The clean slab is magnetic in r²SCAN+rVV10 (up to 0.22 μB on an atom), but not in PBEsol and RPBE. That magnetism may be an error of the functional, which its values then carry."]}, "run_times": ["r²SCAN+rVV10 relaxation of a bulk metal in the DFT code (1 atoms): 9 s on 8 vCPUs (AMD EPYC).", "r²SCAN+rVV10 relaxation of a clean slab (84 atoms): 2,131 s on 16 vCPUs (AMD EPYC).", "search for sites and paths on the learned potential PET-MAD-S v1.6.0 (85 atoms): 270 s on 8 vCPUs (AMD EPYC).", "r²SCAN+rVV10 single points that steer the search in the DFT code, 6 runs (85 atoms): 45 to 84 s each on one H100.", "search for sites and paths on the learned potential PET-OMat-S v1.0.0, corrected to the DFT points so far, 5 runs (85 atoms): 102 to 264 s each on 8 vCPUs (AMD EPYC, Intel Xeon).", "r²SCAN+rVV10 points that settle a minimum, and its search for lower states, in the DFT code, 3 runs (85 atoms): 114 to 147 s each on one H100.", "r²SCAN+rVV10 points that settle a saddle, and its search for lower states, in the DFT code, 4 runs (85 atoms): 96 to 497 s each on one H100.", "r²SCAN+rVV10 single point of a clean slab, with the search for lower states, in the DFT code (84 atoms): 2,612 s on 16 vCPUs (AMD EPYC).", "r²SCAN+rVV10 states of a free atom in the DFT code (1 atoms): 291 s on 8 vCPUs (AMD EPYC).", "r²SCAN+rVV10 single points for the adatom's vibrations in the DFT code, 3 runs (85 atoms): 58 to 73 s each on one H100.", "PBEsol relaxation of a bulk metal in the DFT code (1 atoms): 7 s on 8 vCPUs (AMD EPYC).", "PBEsol relaxation of a clean slab, 2 runs (84 atoms): 53 to 301 s each on 16 vCPUs (AMD EPYC).", "PBEsol single point of a clean slab, with the search for lower states, in the DFT code (84 atoms): 290 s on 16 vCPUs (AMD EPYC).", "PBEsol states of a free atom in the DFT code (1 atoms): 100 s on 8 vCPUs (AMD EPYC).", "PBEsol points that settle a minimum, and its search for lower states, in the DFT code (85 atoms): 45 s on one H100.", "PBEsol points that settle a saddle, and its search for lower states, in the DFT code, 3 runs (85 atoms): 52 to 71 s each on one H100.", "RPBE relaxation of a bulk metal in the DFT code (1 atoms): 7 s on 8 vCPUs (AMD EPYC).", "RPBE relaxation of a clean slab, 2 runs (84 atoms): 43 to 375 s each on 16 vCPUs (AMD EPYC).", "RPBE single point of a clean slab, with the search for lower states, in the DFT code (84 atoms): 322 s on 16 vCPUs (AMD EPYC).", "RPBE states of a free atom in the DFT code (1 atoms): 22 s on 8 vCPUs (AMD EPYC).", "RPBE points that settle a minimum, and its search for lower states, in the DFT code (85 atoms): 39 s on one H100.", "RPBE points that settle a saddle, and its search for lower states, in the DFT code, 3 runs (85 atoms): 45 to 80 s each on one H100."]}